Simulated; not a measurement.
{"formula": "K2LaSbTe4", "space_group": "P2/m", "property": "electric field gradients and quadrupole couplings", "method": {"name": "r²SCAN+rVV10", "program": "dft", "known_error": "In our tests on 74 crystals, 83 quadrupole couplings of various elements lay typically 10% from the measured ones, and within 25% four times in five, though small ones can be far off."}, "notes": ["The gradients are for atoms at rest. Vzz is the tensor's principal value of largest size. A coupling is the size of eQVzz/h, for the isotope's tabulated quadrupole moment Q (Stone, IAEA, INDC(NDS)-0833, 2021). A site's number counts its element's sites in the structure's order.", "Spin–orbit coupling is left out, which can move the gradients at and beside Sb and Te. In our tests it moved some heavy elements' by next to nothing, and Bi's in Bi₂Se₃ by over half.", "The remaining notes are on the crystal's structure and ground state.", "The gap in r²SCAN+rVV10 is typically 20 to 30% too narrow, by our tests.", "With spin–orbit coupling a gap in r²SCAN+rVV10 is usually too narrow, so it needn't be nearer the real one than the gap without."], "caution": "Some of these results are doubtful; see the notes after them.", "structure": {"cell": {"a": 7.971, "b": 4.571, "c": 8.514, "beta": 108.01}, "sites": [["K", "1a", 0, 0, 0], ["K", "1e", 0.5, 0.5, 0], ["La", "1f", 0, 0.5, 0.5], ["Sb", "1g", 0.5, 0, 0.5], ["Te", "2m", 0.2501, 0, 0.7173], ["Te", "2n", 0.2731, 0.5, 0.2882]], "relaxed_in": "r²SCAN+rVV10", "starting_structure": "a calculated one from the Alexandria database"}, "values": {"sites": {"K1": {"Vzz_1e21_V_per_m2": -0.7, "asymmetry": 0.27, "isotope": "39K", "quadrupole_coupling_size_MHz": 1.01, "highest_NQR_line_MHz": 0.514}, "K2": {"Vzz_1e21_V_per_m2": -0.94, "asymmetry": 0.26, "isotope": "39K", "quadrupole_coupling_size_MHz": 1.37, "highest_NQR_line_MHz": 0.692}, "La": {"Vzz_1e21_V_per_m2": 3.11, "asymmetry": 0.6, "isotope": "139La", "quadrupole_coupling_size_MHz": 15.5, "highest_NQR_line_MHz": 3.2}, "Sb": {"Vzz_1e21_V_per_m2": 2.56, "asymmetry": 0.98, "isotope": "121Sb", "quadrupole_coupling_size_MHz": 33.5, "highest_NQR_line_MHz": 8.91}, "Te1": {"Vzz_1e21_V_per_m2": 27.6, "asymmetry": 0.06}, "Te2": {"Vzz_1e21_V_per_m2": -29.2, "asymmetry": 0.28}}}, "ground_state": {"method": "r²SCAN+rVV10", "program": "dft", "energy_above_hull_meV_per_atom": 17, "magnetic_order": "none"}, "notes_on_the_results": {"notes": ["By Löwdin's projections, Sb's p orbital along the axis of Vzz holds 0.83 electrons, and the two across it 0.86 each on average. These counts move charge from anions to cations, so they compare only between sites with like neighbours, and to about 0.03 electron. In our tests an imbalance of under 0.2 electron followed the gradient poorly.", "Where the asymmetry is near 1, Vzz's sign and axis say little."]}, "run_times": {"this_property": ["r²SCAN+rVV10 single point with electric field gradients (8 atoms, 140 k-points): 18 s on 4 vCPUs (Intel Xeon).", "r²SCAN+rVV10 single point (8 atoms, 140 k-points): 24 s on 4 vCPUs (Intel Xeon).", "Together these used 2.8 vCPU-minutes."]}}